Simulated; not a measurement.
{"formula": "Sr2ScWO6", "space_group": "R-3", "property": "Bader charges", "method": {"name": "r²SCAN+U (U = 3 eV on W), with Bader's analysis of the density", "program": "our DFT code", "known_error": "In our tests on over 100 crystals, our DFT code's and VASP's mean charges of an element differed by 0.01 e in the median, and by about 0.3 e at most, in perchlorates, where our DFT code's match a calculation with all the electrons."}, "notes": ["A Bader charge is not an oxidation state: in a salt it's usually smaller, and in an alloy it also counts how the atoms share the space.", "Our own script averages the atoms' charges, and gives any maximum of the density on a bond between two like atoms of a non-metal or metalloid to those atoms.", "The values leave out spin–orbit coupling.", "The remaining notes are on the crystal's structure and ground state.", "The gap in r²SCAN+U may be too narrow, but a U on Mo or W can also open a gap in a crystal that is really a metal.", "The magnetic orders were compared without spin–orbit coupling, which is strong on W, and can change which is lowest.", "r²SCAN+U can choose the wrong magnetic order, or give one to a crystal that really has none.", "A U can give moments to a compound with one d electron that really has none, as it does the metal SrVO₃, and VO₂, whose ions really pair.", "With a U, an order of the d orbitals can distort a crystal far more than it really does."], "caution": "The crystal's structure or ground state is in some doubt; see the notes after the results.", "structure": {"cell": {"a": 5.735, "c": 13.625}, "sites": [["Sr", "6c", 0, 0, 0.251], ["Sc", "3a", 0, 0, 0], ["W", "3b", 0, 0, 0.5], ["O", "18f", 0.0079, 0.4502, 0.2467]], "relaxed_in": "r²SCAN+U (U = 3 eV on W)", "starting_structure": "a calculated one, made by putting other elements into a structure from the Materials Project or the Crystallography Open Database and relaxing it with the learned potential PET-OMat"}, "values": {"mean_charges_e": {"Sr": 1.63, "Sc": 2.09, "W": 2.86, "O": -1.37}, "mean_basin_volumes_Å3": {"Sr": 16.0, "Sc": 8.1, "W": 9.4, "O": 13.3}}, "ground_state": {"method": "r²SCAN+U", "program": "our DFT code", "energy_above_hull_meV_per_atom": 0, "magnetic_order": "antiferromagnetic"}, "notes_on_the_results": {"notes": ["The remaining notes are on the crystal's structure and ground state.", "The crystal's relaxation began in space group I4/m with 10 atoms in the primitive cell, and didn't keep that symmetry.", "The lowest calculated mixture of competing phases rests on the fitted energy of W, with which that metal's compounds are usually off by 0.1 eV for each of its atoms, and seldom by over 0.3. Alloys and other metal-rich compounds of W are left out in r²SCAN+U, and one of them might lower the mixture."]}, "run_times": {"this_property": ["Our DFT code, r²SCAN+U single point with Bader charges (20 atoms, 180 k-points, spin-polarised): 76 s on 16 vCPUs (AMD EPYC)."]}}